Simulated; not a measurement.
{"formula": "Ti4O7", "space_group": "P1", "property": "relaxed structure and formation energy", "method": {"name": "r²SCAN+U (U = 1.4 eV on Ti)", "program": "dft", "known_error": "On oxides and halides with a U in our tests, it missed measured formation enthalpies by 0.03 eV per atom and volumes by 1% on average. Its competing phases and elements may have used any of our builds. Put on one zero, their energies agreed within 0.13 meV per atom in nine of ten, but about one magnetic run in fifty ended in another state."}, "notes": ["A learned potential took the relaxation's first steps, and DFT finished it. No distortion of lower symmetry was looked for, except any that an order of spins or orbitals brings, so the crystal may be unstable against one.", "The hull is built from a list of measured and predicted phases of these elements, in the same method. Most of those were relaxed by a learned potential and then loosely by DFT, which in a few left the potential's cell as it was.", "The energies of the metals with a U, and of O₂, F₂ and Cl₂, each have a shift that is fitted to measured formation enthalpies.", "A label such as Ti1 counts that element's sites, in the structure's order.", "The formation energy is relative to Ti's fitted energy and O₂'s fitted energy.", "Its gap is called direct or indirect in the zone of the magnetic cell, which is twice as large as the crystal's primitive cell and folds its bands.", "In our tests on six oxides and oxyhalides of Ti or V with one d electron, the gap in r²SCAN with a U was 0.1 to 0.7 eV too narrow in three, but about 0.8 too wide in the three whose measured gaps are only 0.1 to 0.2 eV.", "r²SCAN+U can choose the wrong magnetic order, or give one to a crystal that really has none.", "A U can give moments to a compound with one d electron that really has none, as it does the metal SrVO₃, and VO₂, whose ions really pair.", "With a U, an order of the d orbitals can distort a crystal far more than it really does."], "caution": "Some of these results are doubtful; see the notes after them.", "structure": {"cell": {"a": 5.651, "b": 6.948, "c": 7.137, "alpha": 63.93, "beta": 71.26, "gamma": 75.49}, "sites": [["Ti", "1a", 0, 0, 0], ["Ti", "1a", 0.0019, 0.9983, 0.5056], ["Ti", "1a", 0.0876, 0.5311, 0.334], ["Ti", "1a", 0.1042, 0.5248, 0.8341], ["Ti", "1a", 0.4652, 0.7335, 0.351], ["Ti", "1a", 0.4862, 0.7198, 0.8498], ["Ti", "1a", 0.5522, 0.2503, 0.691], ["Ti", "1a", 0.5695, 0.2664, 0.1851], ["O", "1a", 0.0874, 0.6773, 0.0304], ["O", "1a", 0.1194, 0.8453, 0.2877], ["O", "1a", 0.1999, 0.2548, 0.3262], ["O", "1a", 0.2588, 0.4584, 0.567], ["O", "1a", 0.3143, 0.7944, 0.608], ["O", "1a", 0.372, 0.0201, 0.852], ["O", "1a", 0.4607, 0.402, 0.8905], ["O", "1a", 0.4905, 0.5708, 0.1686], ["O", "1a", 0.6283, 0.9742, 0.1854], ["O", "1a", 0.6701, 0.1694, 0.4395], ["O", "1a", 0.7458, 0.5342, 0.4554], ["O", "1a", 0.826, 0.7398, 0.7141], ["O", "1a", 0.8761, 0.1113, 0.7449], ["O", "1a", 0.9117, 0.2972, 0.0151]], "relaxed_in": "r²SCAN+U (U = 1.4 eV on Ti)", "before_relaxation": {"source": "a measured one from the Crystallography Open Database", "space_group": "P-1", "cell": {"a": 5.594, "b": 6.913, "c": 7.13, "alpha": 64.09, "beta": 70.98, "gamma": 75.32}, "sites": [["Ti", "2i", 0.1813, 0.0987, 0.2582], ["Ti", "2i", 0.1875, 0.1005, 0.7573], ["Ti", "2i", 0.2826, 0.6281, 0.5915], ["Ti", "2i", 0.2828, 0.6319, 0.0892], ["O", "2i", 0.0271, 0.1692, 0.5218], ["O", "2i", 0.0862, 0.3862, 0.7631], ["O", "2i", 0.1762, 0.7792, 0.8001], ["O", "2i", 0.2091, 0.9468, 0.0622], ["O", "2i", 0.3536, 0.3404, 0.083], ["O", "2i", 0.3915, 0.5318, 0.3456], ["O", "2i", 0.4602, 0.8956, 0.373]]}}, "values": {"formation_energy_eV_per_atom": -3.238, "energy_above_hull_meV_per_atom": 4, "band_gap_eV": 0.67, "gap_is_direct": false, "least_direct_gap_eV": 0.72, "density_g_per_cm3": 4.26, "volume_Å3_per_atom": 10.75, "magnetic_order": "antiferromagnetic", "kind_of_order_is_decided_in_this_method": true, "net_moment_μB_per_formula_unit": 0.0, "dimensions_of_bonding": 3, "is_polar": true, "nearest_neighbours_Å": {"Ti–O": 1.83}, "neighbours": {"Ti1, Ti2, Ti4 and Ti6": "6 O at 1.86 to 2.23 Å [TiO₆ octahedron, uneven bonds, angles 74 to 105°]", "Ti3, Ti5, Ti7 and Ti8": "6 O at 1.83 to 2.23 Å [TiO₆ octahedron, uneven bonds, angles 74 to 109°]", "O1, O2, O4, O5, O7 and O8": "4 Ti at 1.94 to 2.23 Å", "O3, O6, O9, O10, O12 and O13": "3 Ti at 1.83 to 2.10 Å", "O11": "3 Ti (1 at 1.84, 1 at 1.93 and 1 at 2.21 Å, the nearest two 130° apart)", "O14": "3 Ti (1 at 1.87, 1 at 1.93 and 1 at 2.04 Å)"}, "shortest_distances_of_other_pairs_Å": {"Ti–Ti": 2.87}, "lowest_mixture_of_other_formulas": [{"formula": "Ti3O5", "space_group": "Cmc2_1", "share_of_atoms": 0.727, "formation_energy_eV_per_atom": -3.22, "structure_is_from": "our own calculations"}, {"formula": "TiO2", "space_group": "I4_1/amd", "share_of_atoms": 0.273, "formation_energy_eV_per_atom": -3.301, "structure_is_from": "the Materials Project"}], "energy_above_that_mixture_meV_per_atom": 4}, "measured": ["Measured at an unlisted temperature, in space group P-1: a = 5.594 Å, b = 6.913 Å, c = 7.130 Å, α = 64.09°, β = 70.98° and γ = 75.32° (Hodeau and Marezio, Journal of Solid State Chemistry, 1979; COD 1008049). The relaxed volume is 1.7% larger. The relaxed crystal is less symmetric than the measured one: its cell's shape differs by strains of up to 0.7%, and its atoms are displaced by up to 0.10 Å.", "Measured on Ti4O7 (triclinic, P-1): density 4.32 g/cm³ (X-ray density).", "Measured on Ti4O7 (room-temperature triclinic, P-1): density 4.32 g/cm³ (298 K, X-ray density).", "Measured on Ti4O7 (P-1): formation enthalpy -3389.6 kJ/mol, or -3.1937 eV/atom (298 K).", "Measured on Ti4O7 (P-1): formation enthalpy -3404.5 kJ/mol, or -3.2078 eV/atom (single crystal, 298.15 K, 3rd law equilibria).", "Measured on Ti4O7 (P-1): formation enthalpy -3404.5 kJ/mol (single crystal, 298.15 K, 3rd law equilibria).", "Measured on Ti4O7 (phase not stated): optical gap 0.25 eV (low-temperature phase, approximate, optical absorption onset).", "Measured on Ti4O7 (P-1): volume 10.59 Å³/atom (diffraction).", "Measured on Ti4O7 (P-1): volume 10.60 Å³/atom (diffraction)."], "notes_on_the_results": {"notes": ["The crystal's relaxation began in space group P-1 with 22 atoms in the primitive cell, and didn't keep that symmetry.", "Through its 6 O, each Ti shares a face with 0 to 1 Ti, edges with 3 Ti, and corners with 7 to 8 Ti (Ti–O–Ti 118 to 140°).", "The Ti₃O₅ in the mixture lies 24 meV per atom below a measured form, which is in space group C2/m (COD 2310725).", "The TiO₂ in the mixture lies 8 meV per atom below its usual form, which is in space group P4_2/mnm (COD 9001681).", "Learned potentials relaxed some other structures of this formula and put them higher, and DFT didn't calculate them, so one may still be lower.", "Occupations of the d shells' natural orbitals, out of 1 for each spin, with U = 1.4 eV on Ti: Ti5, majority 0.28 × 2, 0.23, 0.21, 0.15 and minority 0.29, 0.27, 0.18, 0.16, 0.14; Ti4, majority 0.79, 0.26, 0.22, 0.14, 0.12 and minority 0.23, 0.21, 0.13, 0.11, 0.08; Ti6, majority 0.82, 0.25, 0.20, 0.18, 0.13 and minority 0.22, 0.20, 0.13, 0.11, 0.07; Ti3, majority 0.29, 0.27, 0.23, 0.17, 0.15 and minority 0.28, 0.27, 0.19, 0.17, 0.15. Other sites are left out.", "The electrons with a U may settle in several states, and this is the lowest that a search found in this cell. The orbitals with a U have less symmetry than the starting structure, and the atoms were free to follow."]}, "run_times": {"relaxation_and_ground_state": ["The learned potential PET-MAD, first guess at the structure, which DFT may not use (22 atoms): 12 s on 4 vCPUs (AMD EPYC).", "r²SCAN+U single point, 54 runs: from 8 s (22 atoms, 36 k-points, spin-polarised) to 2.7 min (88 atoms, 25 k-points, spin-polarised, light settings) on 16 vCPUs, summing to 48 min.", "r²SCAN+U search for the lowest filling of the orbitals, 2 runs (22 atoms, 12 k-points, spin-polarised, light settings): 52 s to 2.9 min each on 4 vCPUs (AMD EPYC).", "r²SCAN+U search for the lowest filling of the orbitals (44 atoms, 8 k-points, spin-polarised, light settings): 30 s on 16 vCPUs (AMD EPYC).", "r²SCAN+U relaxation, 7 runs: from 30 s (22 atoms, 80 k-points, spin-polarised, 2 steps) to 2.7 min (22 atoms, 175 k-points, spin-polarised, 12 steps) on 16 vCPUs, summing to 11 min.", "r²SCAN+U single point with band energies, 2 runs (44 atoms, 96 k-points, spin-polarised): 2.9 min (bands at 61 k-points) and 4.7 min (bands at 189 k-points) on 16 vCPUs (AMD EPYC).", "Together these used 18 vCPU-hours."]}}